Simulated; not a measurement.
{"material": "amorphous SiO₂/largely crystalline HfO₂ with an oxide layer of 50% Sn and 50% W, at 10.9×10¹⁴ cations/cm²", "family": "thinner and thicker dipole layers between amorphous silica and largely crystalline hafnia", "design": {"dopant": "W", "codopant": "Sn", "share": 50, "cations": 12}, "added_cations_1e14_per_cm2": {"Sn": 5.44, "W": 5.44}, "method": "Learned potentials made this structure. NEP89 quenched the two films, and PET-MAD relaxed them, and then, with every mass set to 25 u, melted the middle of the stack at 5000 K, held it at 3200 K for 4.5 ps, cooled it to 1400 K in 9 ps and then to 100 K, and relaxed it. r²SCAN at 500 eV (PAW, Γ point, dipole correction) then relaxed it for up to 12 steps, towards 0.12 eV/Å. Atoms tagged 0 stayed where the potentials put them, and those tagged 2 moved as one body. The undoped stacks' and crystalline oxides' values were calculated beforehand in the DFT code, with the same PAW files. A threshold shift is the vacuum step of a blank, which is the same stack with a layer of HfO₂, less this stack's. The blank's layer has as many cations as this one. What HSE06 adds to the blank is taken from a blank with eight. No cell was tested for whether bonds still join the silica to the hafnia.", "check_against_measurements": "At this dose the method failed its check. With La, Al and Y, mean shifts from the blank were 0.37 V off, where predicting no shift gives 0.29, though the three came out in the measured order. From the stack with no layer, which wasn't the check's zero, they were 0.20 V off. The measured values were interpolated or scaled from other doses, and the other elements and quantities are unchecked at this one. No measured shift was compared for Sn. No measured shift was compared for W.", "limits": "There is no silicon channel, gate metal or fixed charge, and the layer was put at the interface by hand. The potentials have no explicit long-range electrostatics. PET-MAD's energies favour large dipoles more than r²SCAN's do, so it probably exaggerates differences between layers. The slab's free faces can set its gap. The melt's height is fixed by an assumed volume for each oxide, which the added thickness mostly repeats.", "note": "This is one small glass. Its step scatters from glass to glass by 0.6 to 1.2 V, depending on the layer, so only the mean of many is a prediction. A state's shares are as the DFT code divides it among the atoms, and another division would give other shares.", "zero_of_the_shifts": "The blank only adds HfO₂ to HfO₂, which should shift nothing, yet its vacuum step lies 0.41 ± 0.05 V from that of the stack with no layer, for an unknown cause. So the zero of these shifts is unsure by about that much, and those from the blank were mostly more negative than the measured ones.", "threshold_shift_of_all_cells_V": {"mean": -0.424, "standard_error": 0.084, "cells": 115, "mean_from_the_stack_with_no_layer": -0.031}, "left_out_of_the_mean_because": "the gap was under 0.2 eV", "r2SCAN": {"vacuum_step_hafnia_less_silica_eV": -1.033, "slab_gap_eV": 0.016, "highest_filled_state_shares": {"Si": 0.01, "O": 0.85, "Hf": 0.03, "W": 0.01, "Sn": 0.11}, "lowest_empty_state_shares": {"Si": 0.02, "O": 0.6, "Hf": 0.01, "W": 0.02, "Sn": 0.35}, "threshold_shift_V": -0.332, "largest_force_left_eV_per_angstrom": 0.146, "dopants": {"Sn": {"effective_coordination_number": 4.72, "oxygen_bond_angstrom": 2.017, "share_of_its_oxygens_on_Si": 0.32, "share_of_its_oxygens_on_Hf": 0.4}, "W": {"effective_coordination_number": 3.98, "oxygen_bond_angstrom": 1.794, "share_of_its_oxygens_on_Si": 0.04, "share_of_its_oxygens_on_Hf": 0.56}}, "Si_O_Si_bridges": 43, "oxygens_on_one_Si": 10, "O_O_bonds": 0}, "structure_from_the_learned_potentials": {"cell_angstrom": [10.5, 10.5, 32.0], "elements": "Si O O O O Si Si O O O Si O Si O O Si Si O Si Si O O O O O O O Si O O Si O O O O O O O Si O Si Si O O Si O Si O O O O Si O O O O Si O O O Si O O Si O O Si O O Si Si Si O O O O Hf O O Hf Hf O O O O O Hf O O O O O Hf O O O Hf O O O O O O Hf O O Hf Hf Hf O O O O O Hf O O Hf Hf Hf O O Hf O O Hf O O O O Hf Hf O O Hf O Hf O Hf Hf O Hf Hf O O W O Sn O O O O W O Sn Sn W O O O O W O O O W O O O Sn Sn Sn O O O O O O O O O W O O O O", "tags": "111110100100100011010101010011010011110010011010100100100001111001011011112111211211121112121122212211112122121221111112222221212122112222122222111111111111111111111111111111111111111111", "positions_angstrom": [[6.512, 2.305, 15.075], [6.836, 7.213, 11.783], [8.108, 5.331, 13.41], [7.662, 9.74, 12.117], [2.947, 1.093, 14.302], [1.683, 9.349, 6.005], [9.164, 6.926, 9.658], [3.358, 4.165, 8.601], [4.925, 0.256, 5.763], [9.592, 5.973, 10.876], [9.61, 0.079, 6.19], [5.833, 0.377, 8.23], [2.261, 0.947, 10.85], [0.012, 7.313, 8.882], [5.95, 8.423, 5.433], [5.747, 9.278, 8.5], [8.43, 2.435, 10.148], [1.641, 2.158, 11.715], [7.364, 8.308, 6.278], [6.005, 3.282, 12.121], [2.105, 6.207, 7.849], [10.004, 3.312, 14.784], [8.967, 1.576, 6.012], [7.955, 1.906, 15.634], [4.511, 8.769, 7.554], [5.904, 9.009, 10.095], [7.072, 8.589, 7.861], [4.584, 9.181, 5.96], [8.9, 1.016, 10.758], [2.551, 10.209, 11.901], [1.116, 0.447, 8.31], [7.033, 2.894, 10.882], [8.209, 4.13, 6.702], [3.106, 8.949, 5.282], [3.344, 0.592, 17.03], [1.488, 7.773, 11.686], [8.475, 8.283, 10.139], [1.579, 8.985, 14.029], [8.014, 2.541, 6.934], [8.266, 6.064, 8.602], [7.184, 8.593, 11.062], [0.682, 6.831, 7.477], [0.907, 7.991, 6.399], [10.354, 9.755, 12.151], [6.778, 6.055, 12.918], [1.533, 2.036, 8.295], [9.027, 0.175, 12.137], [8.243, 2.182, 8.506], [1.246, 5.072, 11.997], [2.145, 10.183, 7.317], [6.48, 2.259, 6.526], [1.353, 9.213, 12.441], [10.131, 0.107, 7.747], [10.202, 5.732, 6.821], [5.799, 3.285, 16.107], [7.892, 6.78, 6.108], [8.597, 5.654, 7.052], [3.987, 2.076, 7.335], [8.492, 9.428, 5.87], [1.185, 4.808, 9.564], [0.138, 4.73, 10.772], [3.21, 6.233, 10.478], [9.656, 3.457, 10.541], [5.31, 1.259, 6.967], [0.48, 10.253, 5.311], [3.399, 1.618, 9.85], [3.064, 2.584, 8.533], [1.242, 0.097, 9.862], [3.257, 6.362, 13.105], [2.675, 5.5, 9.168], [2.271, 6.382, 11.856], [9.412, 1.795, 14.893], [7.007, 9.215, 19.306], [1.066, 0.949, 18.344], [1.938, 9.304, 24.904], [6.006, 1.125, 18.162], [6.884, 9.53, 21.404], [7.417, 1.208, 20.617], [8.936, 9.304, 24.903], [3.636, 9.428, 21.436], [1.959, 6.865, 22.544], [3.688, 8.978, 26.717], [3.622, 7.963, 22.932], [0.167, 7.876, 22.739], [0.32, 0.106, 23.09], [1.934, 1.332, 24.703], [6.228, 4.852, 17.231], [7.094, 5.492, 23.123], [2.246, 5.41, 21.088], [5.437, 4.052, 24.903], [5.305, 8.278, 21.112], [8.938, 4.056, 24.906], [5.363, 6.867, 22.63], [7.3, 2.856, 22.764], [3.687, 1.285, 26.657], [0.186, 6.537, 26.667], [3.689, 10.417, 25.186], [0.173, 2.76, 22.954], [7.187, 6.536, 26.662], [1.938, 4.056, 24.901], [2.09, 0.438, 20.844], [7.009, 8.082, 22.936], [3.462, 0.165, 23.092], [5.522, 1.739, 22.575], [0.19, 3.726, 26.716], [7.245, 0.286, 23.033], [5.437, 7.832, 26.293], [0.186, 10.419, 25.187], [7.202, 4.413, 21.394], [7.186, 3.726, 26.718], [6.08, 6.82, 14.175], [0.186, 8.98, 26.716], [8.935, 1.332, 24.706], [3.579, 2.701, 22.579], [0.211, 7.073, 18.416], [3.782, 5.423, 23.09], [2.585, 6.791, 15.837], [9.028, 1.666, 22.482], [8.771, 7.102, 22.625], [8.936, 7.832, 26.293], [8.938, 6.583, 24.709], [3.688, 6.536, 26.665], [5.436, 2.58, 26.292], [5.435, 1.331, 24.706], [0.187, 1.286, 26.659], [1.82, 1.61, 22.586], [7.185, 8.977, 26.717], [8.507, 5.934, 21.105], [5.435, 6.579, 24.709], [4.566, 5.532, 16.092], [8.937, 2.581, 26.292], [1.936, 7.833, 26.296], [9.854, 0.761, 20.941], [1.463, 3.046, 20.862], [0.187, 5.171, 25.194], [5.438, 9.302, 24.9], [3.688, 5.17, 25.191], [7.188, 1.285, 26.663], [0.148, 9.475, 21.245], [7.188, 5.168, 25.191], [1.936, 6.583, 24.712], [1.937, 2.581, 26.288], [7.188, 10.419, 25.189], [3.687, 3.727, 26.716], [5.514, 3.132, 21.04], [7.49, 8.096, 18.038], [9.133, 3.413, 21.026], [3.871, 4.27, 21.277], [9.109, 1.15, 13.42], [0.248, 5.35, 22.778], [10.385, 6.534, 14.005], [3.651, 9.77, 19.273], [3.952, 0.221, 15.407], [6.634, 2.738, 13.54], [4.23, 6.964, 14.685], [9.32, 5.175, 14.987], [7.328, 1.856, 18.952], [2.12, 4.12, 17.104], [6.132, 7.107, 17.456], [4.401, 4.911, 18.513], [3.515, 2.29, 19.361], [3.094, 5.483, 17.39], [2.186, 6.646, 18.452], [10.302, 0.765, 15.755], [5.862, 4.896, 12.238], [0.257, 4.318, 21.186], [7.869, 5.175, 16.311], [10.424, 6.229, 16.625], [8.774, 8.751, 21.346], [0.843, 7.625, 15.272], [10.12, 10.309, 17.494], [2.782, 3.118, 13.107], [0.124, 5.355, 19.725], [8.608, 6.893, 18.667], [0.694, 8.689, 16.915], [5.475, 5.594, 21.051], [8.806, 1.202, 18.201], [5.594, 0.913, 15.132], [4.514, 2.698, 12.024], [1.925, 8.312, 21.054], [5.218, 0.288, 21.283], [2.733, 0.788, 19.004], [4.192, 8.972, 15.067], [10.358, 8.984, 19.176], [7.13, 3.71, 18.846], [8.395, 9.115, 16.867]]}, "structure_after_r2SCAN": {"cell_angstrom": [10.5, 10.5, 32.0], "elements": "Si O O O O Si Si O O O Si O Si O O Si Si O Si Si O O O O O O O Si O O Si O O O O O O O Si O Si Si O O Si O Si O O O O Si O O O O Si O O O Si O O Si O O Si O O Si Si Si O O O O Hf O O Hf Hf O O O O O Hf O O O O O Hf O O O Hf O O O O O O Hf O O Hf Hf Hf O O O O O Hf O O Hf Hf Hf O O Hf O O Hf O O O O Hf Hf O O Hf O Hf O Hf Hf O Hf Hf O O W O Sn O O O O W O Sn Sn W O O O O W O O O W O O O Sn Sn Sn O O O O O O O O O W O O O O", "tags": "111110100100100011010101010011010011110010011010100100100001111001011011112111211211121112121122212211112122121221111112222221212122112222122222111111111111111111111111111111111111111111", "positions_angstrom": [[6.462, 2.28, 15.064], [6.859, 7.267, 11.82], [8.198, 5.405, 13.42], [7.694, 9.774, 12.092], [2.981, 1.4, 14.164], [1.683, 9.349, 6.005], [9.167, 6.922, 9.655], [3.358, 4.165, 8.601], [4.925, 0.256, 5.763], [9.634, 5.987, 10.889], [9.61, 0.079, 6.19], [5.833, 0.377, 8.23], [2.264, 0.891, 10.819], [0.012, 7.313, 8.882], [5.95, 8.423, 5.433], [5.747, 9.278, 8.5], [8.432, 2.403, 10.13], [1.58, 2.105, 11.668], [7.364, 8.308, 6.278], [6.026, 3.328, 12.096], [2.105, 6.207, 7.849], [10.033, 3.329, 14.711], [8.967, 1.576, 6.012], [7.941, 1.914, 15.527], [4.511, 8.769, 7.554], [5.905, 9.016, 10.1], [7.072, 8.589, 7.861], [4.584, 9.181, 5.96], [8.968, 0.987, 10.682], [2.582, 10.192, 11.897], [1.116, 0.447, 8.31], [7.022, 2.823, 10.888], [8.209, 4.13, 6.702], [3.106, 8.949, 5.282], [3.308, 0.331, 16.791], [1.56, 7.726, 11.817], [8.48, 8.278, 10.136], [1.604, 9.088, 14.081], [8.014, 2.541, 6.934], [8.266, 6.064, 8.602], [7.197, 8.62, 11.055], [0.682, 6.831, 7.477], [0.907, 7.991, 6.399], [10.391, 9.744, 12.148], [6.852, 6.088, 12.926], [1.533, 2.036, 8.295], [9.066, 0.181, 12.082], [8.243, 2.182, 8.506], [1.28, 4.947, 12.017], [2.145, 10.183, 7.317], [6.48, 2.259, 6.526], [1.382, 9.211, 12.478], [10.131, 0.107, 7.747], [10.202, 5.732, 6.821], [5.757, 3.257, 16.095], [7.892, 6.78, 6.108], [8.597, 5.654, 7.052], [3.987, 2.076, 7.335], [8.492, 9.428, 5.87], [1.184, 4.803, 9.576], [0.121, 4.707, 10.764], [3.198, 6.186, 10.515], [9.624, 3.458, 10.544], [5.31, 1.259, 6.967], [0.48, 10.253, 5.311], [3.4, 1.618, 9.868], [3.064, 2.584, 8.533], [1.255, 0.05, 9.85], [3.274, 6.129, 13.169], [2.675, 5.5, 9.168], [2.296, 6.306, 11.915], [9.401, 1.824, 14.794], [6.759, 9.214, 19.273], [1.042, 0.996, 18.093], [1.643, 9.442, 24.904], [6.102, 1.122, 18.024], [6.646, 9.653, 21.369], [7.325, 1.22, 20.563], [8.641, 9.442, 24.902], [3.406, 9.55, 21.419], [1.7, 6.994, 22.569], [3.393, 9.116, 26.716], [3.35, 8.12, 22.93], [-0.113, 7.961, 22.716], [0.204, 0.115, 23.04], [1.638, 1.469, 24.702], [6.171, 4.88, 17.148], [6.815, 5.634, 23.104], [1.936, 5.549, 21.115], [5.142, 4.19, 24.902], [5.057, 8.418, 21.123], [8.643, 4.194, 24.905], [5.106, 7.035, 22.65], [6.928, 2.99, 22.744], [3.391, 1.423, 26.656], [-0.109, 6.675, 26.667], [3.393, 10.555, 25.186], [-0.159, 2.842, 23.011], [6.892, 6.674, 26.662], [1.643, 4.194, 24.9], [1.949, 0.629, 20.761], [6.764, 8.226, 22.924], [3.271, 0.353, 23.055], [5.106, 1.828, 22.584], [-0.106, 3.864, 26.715], [6.968, 0.423, 23.012], [5.142, 7.97, 26.292], [-0.109, 10.557, 25.186], [6.872, 4.541, 21.386], [6.89, 3.864, 26.717], [6.112, 6.778, 14.194], [-0.109, 9.118, 26.715], [8.64, 1.47, 24.705], [3.216, 2.862, 22.599], [0.096, 7.175, 18.397], [3.485, 5.59, 23.097], [2.653, 7.005, 15.887], [8.619, 1.857, 22.553], [8.48, 7.186, 22.613], [8.641, 7.97, 26.293], [8.643, 6.721, 24.708], [3.393, 6.674, 26.664], [5.141, 2.718, 26.292], [5.139, 1.469, 24.706], [-0.109, 1.424, 26.658], [1.478, 1.756, 22.559], [6.89, 9.115, 26.716], [8.24, 6.005, 21.083], [5.14, 6.717, 24.708], [4.495, 5.484, 15.989], [8.642, 2.719, 26.291], [1.641, 7.971, 26.296], [9.735, 0.907, 21.143], [1.135, 3.175, 20.854], [-0.108, 5.309, 25.193], [5.143, 9.44, 24.9], [3.393, 5.308, 25.191], [6.892, 1.423, 26.663], [-0.103, 9.491, 21.232], [6.892, 5.306, 25.19], [1.64, 6.721, 24.711], [1.642, 2.719, 26.288], [6.893, 10.557, 25.189], [3.392, 3.865, 26.716], [5.152, 3.26, 21.062], [7.336, 8.218, 17.947], [8.822, 3.494, 21.027], [3.572, 4.454, 21.364], [9.125, 1.235, 13.295], [-0.066, 5.448, 22.753], [10.576, 6.445, 14.009], [3.493, 9.761, 19.223], [3.879, 0.213, 15.162], [6.503, 2.716, 13.519], [4.264, 6.971, 14.665], [9.372, 5.195, 15.021], [7.307, 1.93, 18.904], [2.067, 4.231, 17.002], [6.061, 7.182, 17.238], [4.366, 5.023, 18.437], [3.522, 2.235, 18.995], [3.039, 5.581, 17.351], [2.057, 6.684, 18.429], [10.255, 0.75, 15.623], [5.984, 4.931, 12.175], [-0.077, 4.45, 21.16], [7.866, 5.086, 16.281], [10.357, 6.291, 16.606], [8.525, 8.837, 21.296], [0.846, 7.669, 15.284], [10.017, 10.398, 17.399], [2.732, 3.096, 12.924], [-0.128, 5.46, 19.688], [8.491, 7.045, 18.563], [0.551, 8.736, 16.891], [5.178, 5.743, 21.066], [8.86, 1.398, 18.193], [5.549, 0.877, 15.109], [4.454, 2.89, 11.943], [1.681, 8.431, 21.048], [4.989, 0.437, 21.214], [2.598, 0.79, 18.978], [4.236, 9.012, 14.66], [10.213, 9.128, 19.144], [6.959, 3.762, 18.828], [8.249, 9.307, 16.84]]}, "run_times": ["melt and quench of 2 cells with the learned potential PET-MAD, 64 runs (186 atoms): 2,515 to 9,291 s each on 4 vCPUs (AMD EPYC, Intel Xeon).", "r²SCAN relaxation, 127 runs (186 atoms): 167 to 864 s each on 16 vCPUs (AMD EPYC, Intel Xeon).", "HSE06 single point, 4 runs (186 atoms): 613 to 890 s each on 16 vCPUs (AMD EPYC)."]}